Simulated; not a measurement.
{"series": "Core levels after adsorption of AsH3 on hydroxylated HfO₂", "what_changes": "its form and face", "about": "These values are gathered from the members' own records, and the series may have further members that aren't given here. A pair of members is compared in the methods that have both. The methods disagree on it if two put it in opposite orders, each by more than any stated margin, and it's otherwise too close to tell if one is within that margin. Signs are counted likewise. A percentage is null where the mean size is within the margin. Agreement between methods doesn't show that they're right.", "quantities": [{"quantity": "As 3d5/2 binding energy from the clean face's vacuum level, in eV", "methods_and_checks": ["Plane-wave PAW DFT in VASP 6.6.1, as the difference of total energies with and without a core hole, corrected on a surface for the hole's periodic images. Each functional takes the same structure, which r²SCAN+rVV10 in our DFT code relaxed, mostly from a learned potential's proposal. Each element's binding energies are tied to one measured line, so the functionals' agreement on their size shows little, and it's their changes between members that test them. The runs have a frozen core, and on our test molecules r²SCAN's 2p shifts of Al, Si, P and S were on average 6 to 7% larger than all-electron PySCF's, by up to 0.6 eV, and some metals' were off by as large a share or more. A small shift whose initial- and final-state parts nearly cancel can be off by a larger one. A member with unlike atoms of an element gives the sort that its note names. Unless the quantity names an element, that atom can be of another element from one member to the next, as the one that binds comes first. Outside metals each face has its own zero, its vacuum level, so a change of binding energy between faces includes that of their potentials, and spectra wouldn't show it as it stands. Members can differ in their site and coverage, and their own records have the known errors."], "members": [{"member": "hydroxylated monoclinic HfO₂(-111), with 2.3 terminal OH and 2.3 bridging OH per nm²", "note": "3d5/2 of As in AsH3, bonded to 3 H, and to Hf of the surface; its sort is unchecked against measurements", "r²SCAN": 48.15, "HSE06": 48.2, "PBEsol": 48.02}, {"member": "hydroxylated monoclinic HfO₂(001), with 7.6 bridging OH per nm²", "note": "3d5/2 of As in AsH3, bonded to 3 H, and to Hf of the surface; its sort is unchecked against measurements", "r²SCAN": 48.15, "HSE06": 48.21, "PBEsol": 48.02}, {"member": "amorphous HfO₂ with 6.7 OH per nm²", "note": "3d5/2 of As in AsH3, bonded to 3 H, and to Hf of the surface; its sort is unchecked against measurements", "r²SCAN": 47.78, "HSE06": 47.85, "PBEsol": 47.62}], "agreement": {"margin": 0.1, "all methods": {"on_each_member's_sign": {"agree": 3, "disagree": 0}, "on_each_pair's_order": {"agree": 2, "disagree": 0, "too_close_to_tell": 1}}, "HSE06 against r²SCAN": {"on_each_member's_sign": {"agree": 3, "disagree": 0}, "on_each_pair's_order": {"agree": 2, "disagree": 0, "too_close_to_tell": 1}, "mean_difference": 0.06, "mean_absolute_difference_as_percent_of_the_mean_size": 0.1, "mean_absolute_difference_in_changes_between_members_as_percent_of_their_mean_size": 5.4}, "PBEsol against r²SCAN": {"on_each_member's_sign": {"agree": 3, "disagree": 0}, "on_each_pair's_order": {"agree": 2, "disagree": 0, "too_close_to_tell": 1}, "mean_difference": -0.14, "mean_absolute_difference_as_percent_of_the_mean_size": 0.3, "mean_absolute_difference_in_changes_between_members_as_percent_of_their_mean_size": 8.1}}}, {"quantity": "shift from free AsH3's As bonded to 3 H, in eV", "methods_and_checks": ["Plane-wave PAW DFT in VASP 6.6.1, as the difference of total energies with and without a core hole, corrected on a surface for the hole's periodic images. Each functional takes the same structure, which r²SCAN+rVV10 in our DFT code relaxed, mostly from a learned potential's proposal. Each element's binding energies are tied to one measured line, so the functionals' agreement on their size shows little, and it's their changes between members that test them. The runs have a frozen core, and on our test molecules r²SCAN's 2p shifts of Al, Si, P and S were on average 6 to 7% larger than all-electron PySCF's, by up to 0.6 eV, and some metals' were off by as large a share or more. A small shift whose initial- and final-state parts nearly cancel can be off by a larger one. A member with unlike atoms of an element gives the sort that its note names. Unless the quantity names an element, that atom can be of another element from one member to the next, as the one that binds comes first. Outside metals each face has its own zero, its vacuum level, so a change of binding energy between faces includes that of their potentials, and spectra wouldn't show it as it stands. Members can differ in their site and coverage, and their own records have the known errors."], "members": [{"member": "hydroxylated monoclinic HfO₂(-111), with 2.3 terminal OH and 2.3 bridging OH per nm²", "note": "3d5/2 of As in AsH3, bonded to 3 H, and to Hf of the surface; counted from free AsH3's As bonded to 3 H; its sort is unchecked against measurements", "r²SCAN": -0.8, "HSE06": -0.74, "PBEsol": -0.88}, {"member": "hydroxylated monoclinic HfO₂(001), with 7.6 bridging OH per nm²", "note": "3d5/2 of As in AsH3, bonded to 3 H, and to Hf of the surface; counted from free AsH3's As bonded to 3 H; its sort is unchecked against measurements", "r²SCAN": -0.8, "HSE06": -0.74, "PBEsol": -0.88}, {"member": "amorphous HfO₂ with 6.7 OH per nm²", "note": "3d5/2 of As in AsH3, bonded to 3 H, and to Hf of the surface; counted from free AsH3's As bonded to 3 H; its sort is unchecked against measurements", "r²SCAN": -1.16, "HSE06": -1.1, "PBEsol": -1.29}], "agreement": {"margin": 0.1, "all methods": {"on_each_member's_sign": {"agree": 3, "disagree": 0}, "on_each_pair's_order": {"agree": 2, "disagree": 0, "too_close_to_tell": 1}}, "HSE06 against r²SCAN": {"on_each_member's_sign": {"agree": 3, "disagree": 0}, "on_each_pair's_order": {"agree": 2, "disagree": 0, "too_close_to_tell": 1}, "mean_difference": 0.06, "mean_absolute_difference_as_percent_of_the_mean_size": 6.5, "mean_absolute_difference_in_changes_between_members_as_percent_of_their_mean_size": 0.0}, "PBEsol against r²SCAN": {"on_each_member's_sign": {"agree": 3, "disagree": 0}, "on_each_pair's_order": {"agree": 2, "disagree": 0, "too_close_to_tell": 1}, "mean_difference": -0.0967, "mean_absolute_difference_as_percent_of_the_mean_size": 10.5, "mean_absolute_difference_in_changes_between_members_as_percent_of_their_mean_size": 13.9}}}, {"quantity": "shift from the substrate's own line, of a surface atom that the species has changed, in eV", "methods_and_checks": ["Plane-wave PAW DFT in VASP 6.6.1, as the difference of total energies with and without a core hole, corrected on a surface for the hole's periodic images. Each functional takes the same structure, which r²SCAN+rVV10 in our DFT code relaxed, mostly from a learned potential's proposal. Each element's binding energies are tied to one measured line, so the functionals' agreement on their size shows little, and it's their changes between members that test them. The runs have a frozen core, and on our test molecules r²SCAN's 2p shifts of Al, Si, P and S were on average 6 to 7% larger than all-electron PySCF's, by up to 0.6 eV, and some metals' were off by as large a share or more. A small shift whose initial- and final-state parts nearly cancel can be off by a larger one. A member with unlike atoms of an element gives the sort that its note names. Unless the quantity names an element, that atom can be of another element from one member to the next, as the one that binds comes first. Outside metals each face has its own zero, its vacuum level, so a change of binding energy between faces includes that of their potentials, and spectra wouldn't show it as it stands. Members can differ in their site and coverage, and their own records have the known errors."], "members": [{"member": "hydroxylated monoclinic HfO₂(-111), with 2.3 terminal OH and 2.3 bridging OH per nm²", "note": "4f7/2 of surface Hf bonded to 6 O, and to As of the species; its sort is unchecked against measurements", "r²SCAN": 0.1, "HSE06": 0.1, "PBEsol": 0.1}, {"member": "hydroxylated monoclinic HfO₂(001), with 7.6 bridging OH per nm²", "note": "4f7/2 of surface Hf bonded to 6 O, and to As of the species; its sort is unchecked against measurements", "r²SCAN": -0.04, "HSE06": -0.05, "PBEsol": -0.03}, {"member": "amorphous HfO₂ with 6.7 OH per nm²", "note": "4f7/2 of surface Hf bonded to 6 O, and to As of the species; its sort is unchecked against measurements", "r²SCAN": 0.24, "HSE06": 0.25, "PBEsol": 0.22}], "agreement": {"margin": 0.1, "all methods": {"on_each_member's_sign": {"agree": 1, "disagree": 0, "too_close_to_tell": 2}, "on_each_pair's_order": {"agree": 3, "disagree": 0}}, "HSE06 against r²SCAN": {"on_each_member's_sign": {"agree": 1, "disagree": 0, "too_close_to_tell": 2}, "on_each_pair's_order": {"agree": 3, "disagree": 0}, "mean_difference": 0.0, "mean_absolute_difference_as_percent_of_the_mean_size": 5.3, "mean_absolute_difference_in_changes_between_members_as_percent_of_their_mean_size": 7.1}, "PBEsol against r²SCAN": {"on_each_member's_sign": {"agree": 1, "disagree": 0, "too_close_to_tell": 2}, "on_each_pair's_order": {"agree": 3, "disagree": 0}, "mean_difference": -0.00333, "mean_absolute_difference_as_percent_of_the_mean_size": 7.9, "mean_absolute_difference_in_changes_between_members_as_percent_of_their_mean_size": 10.7}}}]}